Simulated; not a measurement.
{"formula": "LaCrTeO6", "space_group": "P-31c", "property": "vacancy", "of": {"defect": "O vacancy", "charge": 0}, "method": {"name": "r²SCAN+U (U = 1 eV on Cr) supercell, relaxed in a fixed cell", "program": "dft", "known_error": ""}, "notes": ["It is in an antiferromagnetic supercell of 72 atoms that repeats every 10.3 Å.", "With a U, the energy of elemental O has a shift that is fitted to measured formation enthalpies.", "In the compound the chemical potential of O is at most its element's, and wherever it is lower, the vacancy costs less by as much.", "Only the neutral defect was calculated, though in a crystal with a gap a charged one may cost less.", "The values leave out spin–orbit coupling.", "The remaining notes are on the crystal's structure and ground state.", "In our tests on oxides, the gap in r²SCAN with a U missed measured ones by 0.5 eV on average, and was about as often too wide as too narrow.", "r²SCAN+U can choose the wrong magnetic order, or give one to a crystal that really has none."], "caution": "Some of these results are doubtful; see the notes after them.", "structure": {"cell": {"a": 5.173, "c": 10.422}, "sites": [["La", "2b", 0, 0, 0], ["Cr", "2c", "1/3", "2/3", 0.25], ["Te", "2d", "2/3", "1/3", 0.25], ["O", "12i", 0.0089, 0.3757, 0.6462]], "relaxed_in": "r²SCAN+U (U = 1 eV on Cr)", "starting_structure": "a calculated one from the Materials Project"}, "values": {"formation_energy_with_its_atom_put_in_its_element_eV": 3.72, "element_as": "O₂'s fitted energy", "change_of_net_moment_muB": 0.0}, "ground_state": {"method": "r²SCAN+U", "program": "dft", "energy_above_hull_meV_per_atom": 0, "magnetic_order": "antiferromagnetic"}, "notes_on_the_results": {"notes": ["A magnetic order or a slight distortion makes its O atoms unlike, and this is the cheapest that was calculated.", "Relaxing moves the nearest atoms: 1 Te by 0.20 Å inwards; 1 Cr by 0.13 Å outwards.", "The crystal's gap in r²SCAN+U is 3.22 eV, and the vacancy leaves 1.0 electrons in it, about 0.3 eV above the valence band, and 1.0 empty states in it, about 2.6 eV above the valence band.", "Taken as a simple anion's, the vacancy frees two electrons. A U can hold them on single atoms, so relaxations were started with them on chosen atoms, and with none chosen. In the lowest, no single atom with a U takes up much of them. Every start ended in that state. Other placements may be lower.", "A learned potential (PET-OMat) gave DFT its first guesses, and found no other low minimum by pushing the atoms around this vacancy. Also relaxed: another O, at the same energy (its largest move is La's 0.30 Å); a third O, at the same energy (its largest move is La's 0.30 Å and its highest filled level lies about 0.3 eV above the valence band)."]}, "run_times": {"this_property": ["The learned potential PET-OMat, relaxations of a supercell with a vacancy (71 atoms, 3 defect positions): 92 s on 16 vCPUs (AMD EPYC).", "r²SCAN+U relaxation in a fixed cell, 10 runs (2×2×2 k-mesh, spin-polarised): from 64 s to 3.5 min (both of those: 71 atoms, 7 steps) on 16 vCPUs, summing to 16 min.", "r²SCAN+U single point, 5 runs (spin-polarised): from 14 s (36 atoms, 16 k-points) to 2.3 min (71 atoms, 3×3×3 k-mesh) on 16 vCPUs (AMD EPYC), summing to 7.1 min.", "Together these used 6.7 vCPU-hours.", "Its runs, timed or not, include those on the perfect crystal, but not any shared ones behind its element's energy."]}}